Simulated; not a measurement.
{"formula": "BiTi8O7", "space_group": "Cmmm", "property": "dilute substitutional solute", "of": {"solute": "Cu"}, "method": {"name": "r²SCAN supercell, relaxed in a fixed cell and corrected for its strain", "program": "dft", "known_error": "In pure non-magnetic metals, plain r²SCAN missed 22 measured heats of solution by 0.13 eV on average and up to 0.5, 32 changes of volume by 0.6 Å³ and up to 3.8, with transition metals' the worst, and 18 bindings with a vacancy by 0.07 eV and up to 0.2, and all three heats at saturation were 0.3 to 0.7 eV too high; no compound was checked; no magnet was checked in this functional."}, "notes": ["An element's sites are numbered in the order in which the structure lists them.", "The values leave out spin–orbit coupling.", "The remaining notes are on the crystal's structure and ground state.", "Without a U, r²SCAN can turn an insulating oxide or halide with moments into a metal."], "caution": "The crystal's structure or ground state is in some doubt; see the notes after the results.", "values": {"replaces": "Bi", "heat_of_solution_from_its_element_eV": -0.8, "chemical_potential_of_the_replaced_atom_for_that_heat_from_its_element_eV": -0.05, "heat_of_solution_at_saturation_eV": -0.8, "change_of_volume_Å3_per_solute_atom": -11.0}, "structure": {"cell": {"a": 7.791, "b": 16.871, "c": 3.021}, "sites": [["Bi", "2a", 0, 0, 0], ["Ti", "4h", 0.328, 0, 0.5], ["Ti", "4j", 0, 0.2957, 0.5], ["Ti", "8p", 0.184, 0.1713, 0], ["O", "2b", 0.5, 0, 0], ["O", "4j", 0, 0.1778, 0.5], ["O", "8q", 0.1777, 0.3795, 0.5]], "relaxed_in": "r²SCAN", "starting_structure": "a calculated one from the Materials Project"}, "ground_state": {"method": "r²SCAN", "program": "dft", "energy_above_hull_meV_per_atom": 28, "magnetic_order": "ferromagnetic", "kind_of_order_is_decided_in_this_method": false}, "notes_on_the_results": {"notes": ["One atom of Cu took the place of one of Bi or Ti or O in a ferromagnetic supercell of 64 atoms that repeats every 9.8 Å, and the atoms were relaxed in the fixed cell. Each of seven unlike sites was calculated.", "Its heat of solution on Bi is −0.80 eV, counted from fcc Cu (space group Fm-3m), so dissolving it gives off heat. By these energies the host lies above a mixture of other phases, and so can't grow in equilibrium. The conditions that those would set stand in for its growth, with a chemical potential, counted from the element at 0 K, of −0.05 eV for Bi. The heat would be 2.06 eV on Ti1, 2.07 eV on Ti3, 2.14 eV on O1, 2.47 eV on O2, 2.62 eV on Ti2 and 2.99 eV on O3. None of the compounds of Cu that were calculated would form first in that growth, so the heat at saturation is the same. With little or no cost even then, it may dissolve far beyond the dilute limit, or form a compound that isn't listed. The host lies 28 meV per atom above its competing phases of other formulas, and is taken as level with them for the chemical potentials, which is a convention: setting them by the host and some of those phases could move a heat by many times that much.", "With the Cu on Bi, relaxing moves the nearest atoms: 8 Ti by 0.11 Å inwards on average; 2 Bi by 0.25 Å inwards; 4 O by 0.01 Å inwards. The Cu stays on the site, and as nearest neighbours has 2 Bi at 2.77 Å, 8 Ti at 2.83 to 3.15 Å and 4 O at 3.35 Å. By the cell's stress and the host's bulk modulus, each atom of Cu would shrink the crystal by 11.0 Å³, or 89% of a mean atom's volume. For the fixed cell's strain, 0.06 eV has been taken off its energy there. For a large misfit, larger cells changed the heats by up to 0.2 eV in our three tests, and may change them by more. The Cu has next to no moment. It changes the crystal's net moment by −2.10 μB.", "On O1 the Cu would change the volume by +4.8 Å³, ends 1.01 Å off the site, and has 4 O at 2.35 Å and 4 Ti at 2.49 Å.", "With the Cu on Ti1, a check fails. It changes the moments of atoms over 5.0 Å away by up to 0.3 μB, so the supercell has left the crystal's magnetic state. With the Cu on Ti3, a check fails. It changes the moments of atoms over 5.0 Å away by up to 0.5 μB, so the supercell has left the crystal's magnetic state. With the Cu on O2, a check fails. It changes the moments of atoms over 5.1 Å away by up to 0.6 μB, so the supercell has left the crystal's magnetic state. With the Cu on Ti2, a check fails. It changes the moments of atoms over 5.2 Å away by up to 0.4 μB, so the supercell has left the crystal's magnetic state. That bears only on a much dearer site's figure.", "No site between the atoms was calculated. Each cell was relaxed again after the Cu had been pushed 0.3 Å off its place, so that no symmetry could hold it. That lowered the cell's energy by 0.25 eV for the lone Cu on O1, and the results above are for that form. A lower form may still have been missed. Zero-point motion and the entropy of vibrations are left out.", "The remaining notes are on the crystal's structure and ground state.", "The magnetic order is undecided, since the lowest states are too close to rank with confidence. DFT often gives a metal weak moments that the real one lacks, so this one's may not be real."]}, "run_times": {"this_property": ["Choice of a supercell: 2 s on 16 vCPUs (AMD EPYC).", "r²SCAN single point (16 atoms, 768 k-points, spin-polarised): 1.9 min on 16 vCPUs (AMD EPYC).", "r²SCAN single point, 34 runs: from 47 s (64 atoms, 3×3×3 k-mesh, spin-polarised) to 13 min (64 atoms, 192 k-points, spin-polarised) on 16 vCPUs, summing to 2.4 h.", "r²SCAN relaxation in a fixed cell, 23 runs (64 atoms, 3×3×3 k-mesh): from 1.7 min (spin-polarised, 7 steps) to 12 min (spin-polarised, 9 steps) on 16 vCPUs, summing to 2.2 h.", "Together these used 73 vCPU-hours.", "Its runs, timed or not, include those on the perfect crystal, but not any shared ones behind its elements' energies and its competing phases."]}}